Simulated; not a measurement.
{"material": "HfS₂ on ZrS₂, parallel", "series": ["One layer on ZrS₂, parallel, on a common lattice: the upper layer changes", "HfS₂ on one layer, parallel, on a common lattice: the lower layer changes"], "method": "Plane-wave PAW DFT in VASP, with static nuclei and a dipole correction, for a free-standing stack. It's relaxed in r²SCAN+rVV10 at 380 eV and 12×12 k-points, and again in each of rev-vdW-DF2, optB86b-vdW and LDA, on that method's own lattice. The layers are strained to one lattice, at which their tensions cancel, so there is no moiré. HSE06-D3(BJ) gives single points on the r²SCAN+rVV10 structures, at 350 eV and 9×9 k-points. Levels are generalised Kohn–Sham ones, on the mesh and the lines of symmetry, or for HSE06 on its mesh and at the main method's edges and valleys. Spin–orbit coupling is left out unless it's named, and starts with spin were tried in r²SCAN+rVV10. Each layer's type of structure is assumed, and it may never have been made in that form. The whole upper layer is shifted along the cell's long diagonal, and at each shift only its mean place in the plane is held. Each stacking keeps its symmetry, which in the hollows is threefold. Barriers and stresses are read from a Fourier series through those energies and slopes. Real bilayers switch by moving their walls, so the barrier gives no coercive field. The FFT grids are set by hand, so that compared runs share them, and VASP warns wherever one is under its accurate size.", "definitions": "In the eclipsed stacking the facing anions lie over each other, and the hollow ones are a third and two thirds of the cell's long diagonal from it. A stacking's letters are its planes' sites from the bottom, with capitals for the anions and a space between layers. Two layers are parallel if the sites run the same way from the first plane of each to its second. The binding energy is against the layers alone on the same lattice, per area of one interface, and a spacing is between the facing planes of atoms. The potential's step is the electrostatic potential in the vacuum above less that below, and so is positive where the dipole points up. An electron's vacuum level is that much higher below than above. The polarisation is the dipole per area, which is ε₀ times the step. The moved electrons are those that cross the middle of a gap as the layers are put together.", "known_errors": ["Against measurements, r²SCAN+rVV10's mean absolute error, as a share of their mean, is 16% for the steps of BN's and four dichalcogenides' parallel stacks of 2 to 6 layers (chiefly Wang et al., arXiv:2108.07659, and Cao et al., arXiv:2407.20303; 14 values, mostly too low; 18% in changes between like cases, with 13 of 16 the right way; mark met); 2.8% for a BN bilayer's steps up to 1.7 GPa (arXiv:2609.30491; 5 values, mostly too high; 13% in changes between like cases, with 10 of 10 the right way; mark met); 6% for the splittings at K between the layers of WSe₂ (2 values; 36% in changes between like cases, with 1 of 1 the right way; mark met); 7% for bilayers' shear modes (10 values, mostly too low; 29% in changes between like cases, with 4 of 4 the right way; mark met); 6% for their breathing modes (7 values, mostly too low; 48% in changes between like cases, with 5 of 5 the right way; mark met); 51% for a shear wall's width in WS₂ (Weston et al., arXiv:1911.12664, who don't define it; 1 value, too high; mark missed); 0.3% for hexagonal layers' lattice constants, against their bulk crystals' (11 values, mostly too high; 2.2% in changes between like cases, with 53 of 53 the right way; mark met); 1.6% for the distances between layers' middles, against their bulk crystals' (13 values, mostly too high; 3.4% in changes between like cases, with 67 of 67 the right way; mark met). The marks are our own, and were set beforehand.", "Barriers and binding energies weren't checked against measurements. In an early sample of these bilayers, the bridge's energy differs from the RPA's by 6% (40 cases, and 30% at worst) in r²SCAN+rVV10, and by 77% (40 cases, mostly above, and 124% at worst) in HSE06-D3(BJ). Neither the RPA nor HSE06-D3(BJ) has its own spacings, on which that energy depends steeply.", "The LDA has no long-range dispersion. Its binding energies in an early sample of bilayers differ from r²SCAN+rVV10's by 34% (144 cases, mostly below, and 50% at worst).", "In an early sample, Quantum ESPRESSO differs from VASP by 7% (47 cases, mostly below, and at worst −9.9 against +1.9 mV) in the step, and 11% (56 cases, mostly below, and 18% at worst) in the bridge's energy. Each such percentage is the sum of the differences' sizes over the sum of the values'. A later case can differ by more than the sample's worst.", "A Janus layer's own step differs between the codes through Quantum ESPRESSO's potentials, which were made for PBE. In one MoSSe layer its step is 11% under VASP's with PseudoDojo's and 5% over with SG15's, while harder potentials move VASP's by under 2%.", "Band edges and gaps weren't checked against measurements. These methods' gaps, HSE06's included, are usually under a free layer's quasiparticle gap."], "layers_from_the_bottom": [{"layer": "ZrS₂", "structure": "octahedral (T)", "r²SCAN+rVV10": {"own_lattice_constant_A": 3.677, "strain_percent": -0.7, "size_of_its_own_step_V": 0.0}}, {"layer": "HfS₂", "structure": "octahedral (T)", "r²SCAN+rVV10": {"own_lattice_constant_A": 3.627, "strain_percent": 0.66, "size_of_its_own_step_V": 0.0}}], "symmetry": "The two hollow stackings aren't related by symmetry, so they can differ in energy, and their dipoles needn't be opposite.", "lattice_constant_A": {"r²SCAN+rVV10": 3.651, "rev-vdW-DF2": 3.637, "optB86b-vdW": 3.633, "LDA": 3.585}, "binding_energy_in_the_lower_hollow_meV_per_A2": {"r²SCAN+rVV10": 17.13, "LDA": 12.75}, "stackings": {"first hollow": {"sites": "AbC AbC", "spacing_A": {"r²SCAN+rVV10": 3.01, "rev-vdW-DF2": 2.926, "optB86b-vdW": 2.934, "LDA": 2.771}, "potential's_step_mV": {"r²SCAN+rVV10": 25.4, "rev-vdW-DF2": 35.8, "optB86b-vdW": 34.9, "LDA": 44.6, "HSE06-D3(BJ)": 19.0}, "upward_force_left_on_the_upper_layer_eV_per_A_per_cell": {"HSE06-D3(BJ)": -0.107}, "electrons_moved_up_1e12_per_cm2": {"r²SCAN+rVV10": [-0.72]}, "shear_mode_of_rigid_layers_per_cm": {"r²SCAN+rVV10": 18.5, "rev-vdW-DF2": 19.3, "optB86b-vdW": 19.2, "LDA": 20.8}, "breathing_mode_of_rigid_layers_per_cm": {"r²SCAN+rVV10": 36.1, "rev-vdW-DF2": 37.5, "optB86b-vdW": 37.0, "LDA": 41.2}, "gap_eV": {"r²SCAN+rVV10": 1.425, "rev-vdW-DF2": 1.016, "rev-vdW-DF2 with spin–orbit coupling": 0.96, "optB86b-vdW": 1.013, "LDA": 0.826, "HSE06": 1.908}, "valence_and_conduction_edges_against_the_vacuum_above_eV": {"r²SCAN+rVV10": [-6.73, -5.305], "rev-vdW-DF2": [-6.511, -5.495], "rev-vdW-DF2 with spin–orbit coupling": [-6.456, -5.496], "optB86b-vdW": [-6.474, -5.461], "LDA": [-6.393, -5.567], "HSE06": [-7.03, -5.122]}, "their_places": {"r²SCAN+rVV10": ["Γ, with 72% and 28% on the layers from the bottom", "M, with 96% and 4% on the layers from the bottom"], "rev-vdW-DF2 with spin–orbit coupling": ["Γ, with 51% and 49% on the layers from the bottom", "M, with 94% and 6% on the layers from the bottom"], "HSE06": ["Γ, with 68% and 32% on the layers from the bottom", "M, with 97% and 3% on the layers from the bottom"]}}, "second hollow": {"sites": "AbC BcA", "energy_over_the_first_hollow_meV_per_cell": {"r²SCAN+rVV10": 20.97, "optB86b-vdW": 26.59, "LDA": 38.95, "HSE06-D3(BJ)": 32.19}, "spacing_A": {"r²SCAN+rVV10": 3.147, "rev-vdW-DF2": 3.081, "optB86b-vdW": 3.088, "LDA": 2.97}, "potential's_step_mV": {"r²SCAN+rVV10": 11.6, "rev-vdW-DF2": 16.8, "optB86b-vdW": 16.5, "LDA": 18.7, "HSE06-D3(BJ)": 7.8}, "upward_force_left_on_the_upper_layer_eV_per_A_per_cell": {"HSE06-D3(BJ)": -0.103}, "electrons_moved_up_1e12_per_cm2": {"r²SCAN+rVV10": [-0.32]}, "shear_mode_of_rigid_layers_per_cm": {"r²SCAN+rVV10": 11.9, "rev-vdW-DF2": 10.9, "optB86b-vdW": 11.1, "LDA": 8.3}, "breathing_mode_of_rigid_layers_per_cm": {"r²SCAN+rVV10": 33.8, "rev-vdW-DF2": 34.7, "optB86b-vdW": 34.4, "LDA": 35.0}, "gap_eV": {"r²SCAN+rVV10": 1.378, "rev-vdW-DF2": 0.962, "rev-vdW-DF2 with spin–orbit coupling": 0.903, "optB86b-vdW": 0.961, "LDA": 0.747, "HSE06": 1.858}, "valence_and_conduction_edges_against_the_vacuum_above_eV": {"r²SCAN+rVV10": [-6.733, -5.355], "rev-vdW-DF2": [-6.517, -5.555], "rev-vdW-DF2 with spin–orbit coupling": [-6.459, -5.556], "optB86b-vdW": [-6.479, -5.519], "LDA": [-6.402, -5.655], "HSE06": [-7.032, -5.174]}, "their_places": {"r²SCAN+rVV10": ["Γ, with 67% and 33% on the layers from the bottom", "M, with 86% and 14% on the layers from the bottom"], "rev-vdW-DF2 with spin–orbit coupling": ["Γ, with 40% and 60% on the layers from the bottom", "M, with 79% and 21% on the layers from the bottom"], "HSE06": ["Γ, with 64% and 36% on the layers from the bottom", "M, with 82% and 18% on the layers from the bottom"]}}, "bridge": {"sites": "midway between the hollows", "energy_over_the_first_hollow_meV_per_cell": {"r²SCAN+rVV10": 23.16, "LDA": 32.36, "HSE06-D3(BJ)": 35.46}, "spacing_A": {"r²SCAN+rVV10": 3.163, "LDA": 2.956}, "potential's_step_mV": {"r²SCAN+rVV10": 20.2, "LDA": 34.0, "HSE06-D3(BJ)": 15.1}, "upward_force_left_on_the_upper_layer_eV_per_A_per_cell": {"HSE06-D3(BJ)": -0.101}}, "eclipsed": {"sites": "AbC CaB", "energy_over_the_first_hollow_meV_per_cell": {"r²SCAN+rVV10": 73.41, "optB86b-vdW": 75.34, "LDA": 70.25, "HSE06-D3(BJ)": 114.05}, "spacing_A": {"r²SCAN+rVV10": 3.578, "rev-vdW-DF2": 3.47, "optB86b-vdW": 3.474, "LDA": 3.339}, "potential's_step_mV": {"r²SCAN+rVV10": 28.1, "rev-vdW-DF2": 39.3, "optB86b-vdW": 38.7, "LDA": 48.5, "HSE06-D3(BJ)": 22.2}, "upward_force_left_on_the_upper_layer_eV_per_A_per_cell": {"HSE06-D3(BJ)": -0.092}}}, "sliding_between_the_hollows": {"change_in_the_step_from_the_first_to_the_second_mV": {"r²SCAN+rVV10": -13.8, "rev-vdW-DF2": -19.0, "optB86b-vdW": -18.5, "LDA": -25.9, "HSE06-D3(BJ)": -11.1}, "half_the_change_in_polarisation_pC_per_m": {"r²SCAN+rVV10": 0.061, "rev-vdW-DF2": 0.084, "optB86b-vdW": 0.082, "LDA": 0.115, "HSE06-D3(BJ)": 0.049}, "methods_agree_on_that_change's_sign": "yes", "methods_agree_on_the_lower_hollow": "yes", "barrier_from_the_lower_hollow_meV_per_cell": {"r²SCAN+rVV10": 25.05, "LDA": 39.62}, "barrier_from_the_lower_hollow_meV_per_A2": {"r²SCAN+rVV10": 2.17, "LDA": 3.56}, "barrier_from_the_higher_hollow_meV_per_cell": {"r²SCAN+rVV10": 4.08, "LDA": 0.67}, "largest_shear_stress_out_of_the_lower_hollow_MPa": {"r²SCAN+rVV10": 426.0, "optB86b-vdW": 479.0, "LDA": 602.0}}, "r²SCAN+rVV10_along_the_long_diagonal": {"shift_from_the_eclipsed_stacking_A": [0.0, 1.054, 2.108, 2.635, 3.162, 3.689, 4.216, 5.27], "energy_meV_per_cell": [73.41, 46.83, 0.0, 10.93, 23.16, 24.32, 20.97, 50.26], "spacing_A": [3.578, 3.342, 3.01, 3.079, 3.163, 3.169, 3.147, 3.368], "potential's_step_mV": [28.1, 26.7, 25.4, 24.3, 20.2, 14.7, 11.6, 23.2]}, "r²SCAN+rVV10_structure_in_the_first_hollow": {"cell_A": [[3.1618, -1.8255, 0.0], [3.1618, 1.8255, 0.0], [0.0, 0.0, 23.0]], "fractional_positions": {"S": "0.0000 0.0000 0.3092; 0.6667 0.6667 0.4357; 0.0000 0.0000 0.5666; 0.6667 0.6667 0.6907", "Zr": "0.3333 0.3333 0.3725", "Hf": "0.3333 0.3333 0.6287"}}, "run_times": ["r²SCAN+rVV10 relaxation in VASP, 13 runs (3 to 6 atoms): 53 to 499 s each on 8 vCPUs (AMD EPYC, Intel Xeon).", "r²SCAN+rVV10 relaxation in VASP, 8 runs (3 to 6 atoms): 103 to 416 s each on 16 vCPUs (AMD EPYC).", "r²SCAN+rVV10 single point and bands in VASP, 2 runs (6 atoms): 209 to 283 s each on 16 vCPUs (AMD EPYC).", "r²SCAN+rVV10 single points in VASP, 2 runs (6 atoms): 518 to 623 s each on 8 vCPUs (AMD EPYC).", "rev-vdW-DF2 relaxation in VASP, 18 runs (3 to 6 atoms): 34 to 751 s each on 8 vCPUs (AMD EPYC, Intel Xeon).", "rev-vdW-DF2 single point and bands in VASP, 2 runs (6 atoms): 217 s each on 8 vCPUs (AMD EPYC).", "rev-vdW-DF2 single point and bands with spin–orbit coupling in VASP, 2 runs (6 atoms): 434 to 502 s each on 16 vCPUs (AMD EPYC).", "rev-vdW-DF2 single points in VASP, 2 runs (6 atoms): 306 to 325 s each on 8 vCPUs (AMD EPYC).", "optB86b-vdW relaxation in VASP, 18 runs (3 to 6 atoms): 41 to 698 s each on 8 vCPUs (AMD EPYC, Intel Xeon).", "optB86b-vdW single point and bands in VASP, 2 runs (6 atoms): 121 to 152 s each on 8 vCPUs (AMD EPYC).", "optB86b-vdW single points in VASP, 2 runs (6 atoms): 416 to 632 s each on 8 vCPUs (AMD EPYC).", "LDA relaxation in VASP, 18 runs (3 to 6 atoms): 19 to 509 s each on 8 vCPUs (AMD EPYC, Intel Xeon).", "LDA single point and bands in VASP, 2 runs (6 atoms): 132 to 228 s each on 8 vCPUs (AMD EPYC).", "LDA single points in VASP, 2 runs (6 atoms): 194 to 231 s each on 8 vCPUs (AMD EPYC, Intel Xeon).", "HSE06-D3(BJ) single point in VASP, 4 runs (6 atoms): 637 to 1,543 s each on 32 vCPUs (AMD EPYC, Intel Xeon).", "r²SCAN+rVV10 single points with spin in VASP, 2 runs (6 atoms): 515 to 607 s each on 8 vCPUs (AMD EPYC, Intel Xeon).", "r²SCAN+rVV10 single points of the layers, together and alone, in VASP, 2 runs (6 atoms): 276 to 408 s each on 8 vCPUs (AMD EPYC)."]}